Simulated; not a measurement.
{"formula": "Cu3B7O13I", "space_group": "F-43c", "property": "lattice thermal conductivity", "of": {"temperature_K": 300}, "method": {"name": "harmonic phonons by finite displacements in r²SCAN", "program": "Our DFT code for the forces and phonopy 4.13 for the interpolation, with our own scripts for the force constants and sums", "known_error": "In our tests of r²SCAN, 11 of 136 crystals with a measured structure had an imaginary mode, and in 7 crystals whose lowest mode was at 20i to 73i cm⁻¹, VASP's lay within 9 cm⁻¹ of it."}, "notes": ["Its magnetic state has less symmetry than its space group, as has any distortion that comes with it, which can split modes, and where it makes two kinds of one named point, the softer is listed.", "The values leave out spin–orbit coupling.", "The remaining notes are on the crystal's structure and ground state.", "r²SCAN binds monovalent Cu in halides too weakly against divalent Cu and the metal, by 0.3 to 0.5 eV for each Cu atom in our tests against measurement. So it makes the real CuCl, CuBr and CuI unstable, and halides with less Cu too stable.", "The ground state's band edges weren't searched for again with spin–orbit coupling, so its gap with that may be too wide. The ground state's two gaps alone don't show whether spin–orbit coupling has inverted the bands.", "With spin–orbit coupling a gap in r²SCAN is usually too narrow, unless the bands are inverted, so it needn't be nearer the real one than the gap without.", "r²SCAN can choose the wrong magnetic order, or give one to a crystal that really has none."], "caution": "Some of these results are doubtful; see the notes after them.", "structure": {"cell": {"a": 12.013}, "sites": [["Cu", "24c", 0, 0.25, 0.25], ["B", "24d", 0.25, 0, 0], ["B", "32e", 0.0807, 0.0807, 0.0807], ["O", "8a", 0, 0, 0], ["O", "96h", 0.0175, 0.0984, 0.18], ["I", "8b", 0.25, 0.25, 0.25]], "relaxed_in": "r²SCAN", "starting_structure": "a measured one from the Crystallography Open Database"}, "values": {"conductivity_W_per_m_K": null}, "ground_state": {"method": "r²SCAN", "program": "our DFT code", "energy_above_hull_meV_per_atom": 14, "magnetic_order": "antiferromagnetic"}, "notes_on_the_results": {"notes": ["No conductivity was calculated, since the Boltzmann equation needs every phonon to be real.", "There are imaginary modes at 4 of the 4 wavevectors that were calculated. The lowest calculated mode is 74i cm⁻¹ at Γ. It has 83% of its kinetic energy on Cu. Cu moves furthest. So the crystal would distort at 0 K, unless zero-point motion prevents it. Heat can make such a structure stable, which harmonic phonons can't show.", "The remaining notes are on the crystal's structure and ground state.", "Without a U, the gap in r²SCAN of a compound with moments on an open d shell can be several times too narrow."]}, "run_times": {"this_property": ["Our DFT code, r²SCAN single point, 219 runs (spin-polarised): from 77 s (48 atoms, 128 k-points) to 9.8 min (96 atoms, 64 k-points) on 16 vCPUs, summing to 14 h.", "Our DFT code, PBEsol+U single point, 2 runs (48 atoms, 3×3×3 k-mesh, spin-polarised): 34 to 38 s each on 4 vCPUs (AMD EPYC).", "Our DFT code, PBEsol+U single point, 2 runs (48 atoms, spin-polarised): 40 s (128 k-points) and 52 s (5×5×5 k-mesh) on 16 vCPUs (AMD EPYC).", "Our DFT code, PBEsol+U search for the lowest filling of the orbitals (48 atoms, 2×2×2 k-mesh, spin-polarised, light settings): 67 s on 16 vCPUs (AMD EPYC).", "Our DFT code, PBEsol+U relaxation (48 atoms, 4×4×4 k-mesh, spin-polarised, 6 steps): 51 s on 16 vCPUs (AMD EPYC).", "Our DFT code, PBEsol+U single point with band energies, 2 runs (48 atoms, 5×5×5 k-mesh, spin-polarised): 61 s (bands at 25 k-points) and 1.9 min (bands at 81 k-points) on 16 vCPUs (AMD EPYC).", "Our DFT code, PBEsol+U DFPT permittivity and Born charges with their ground state (48 atoms, 4×4×4 k-mesh, further k-points of its own for the field's response, spin-polarised): 3.9 min on 16 vCPUs (AMD EPYC).", "phonopy, phonon spectrum and thermal properties from given force constants (48 atoms): 19 s on 4 vCPUs (AMD EPYC).", "phonopy, phonon density of states from given force constants (48 atoms): 8 s on 4 vCPUs (AMD EPYC).", "Together these used 224 vCPU-hours."]}}